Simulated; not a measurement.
{"formula": "SrCrO3", "space_group": "Pm-3m", "property": "relaxed structure and formation energy", "method": {"name": "r²SCAN", "program": "dft", "known_error": "On oxides and halides in our tests, it missed measured formation enthalpies by 0.07 eV per atom and volumes by 1% on average. Its competing phases and elements may have used any of our builds. Put on one zero, their energies agreed within 0.13 meV per atom in nine of ten, but about one magnetic run in fifty ended in another state."}, "notes": ["A learned potential took the relaxation's first steps, and DFT finished it. No distortion of lower symmetry was looked for, except any that an order of spins or orbitals brings, so the crystal may be unstable against one.", "The hull is built from a list of measured and predicted phases of these elements, in the same method. Most of those were relaxed by a learned potential and then loosely by DFT, which in a few left the potential's cell as it was.", "In our tests the cohesive energies of 22 transition metals missed by 0.4 eV per atom on average, and a compound carries its elements' errors in proportion.", "The states at the Fermi level are averaged over about 0.1 eV.", "The formation energy is relative to fcc Sr (ferromagnetic in r²SCAN, unlike the real metal; the moments lower that metal by about 8 meV per Sr atom), antiferromagnetic bcc Cr and O₂ molecules.", "The relaxed crystal is itself among the listed phases, one from the Materials Project.", "Without a U, r²SCAN can turn an insulating oxide or halide with moments into a metal.", "r²SCAN can give a metal moments that are too large, or that the real one lacks, and can choose the wrong order."], "values": {"formation_energy_eV_per_atom": -2.677, "energy_above_hull_meV_per_atom": 23, "cohesive_energy_eV_per_atom": 5.44, "band_gap_eV": 0.0, "states_at_fermi_level_per_eV_per_atom": 0.45, "unenhanced_sommerfeld_coefficient_mJ_per_K2_per_mol_of_atoms": 1.05, "density_g_per_cm3": 5.63, "volume_Å3_per_atom": 11.07, "magnetic_order": "antiferromagnetic", "kind_of_order_is_decided_in_this_method": true, "net_moment_μB_per_formula_unit": 0.0, "dimensions_of_bonding": 3, "is_polar": false, "nearest_neighbours_Å": {"Cr–O": 1.91, "Sr–O": 2.69}, "neighbours": {"Sr": "12 O at 2.69 Å [SrO₁₂ cuboctahedron]", "Cr": "6 O at 1.91 Å [CrO₆ octahedron]", "O": "2 Cr at 1.91 Å (180° apart) and 4 Sr at 2.69 Å"}, "shortest_distances_of_other_pairs_Å": {"Sr–Cr": 3.3, "Sr–Sr": 3.81, "Cr–Cr": 3.81}, "lowest_mixture_of_other_formulas": [{"formula": "Sr3Cr2O8", "space_group": "P2/c", "share_of_atoms": 0.65, "formation_energy_eV_per_atom": -2.711, "structure_is_from": "the Materials Project"}, {"formula": "SrCr2O4", "space_group": "Pmmn", "share_of_atoms": 0.35, "formation_energy_eV_per_atom": -2.68, "structure_is_from": "the Materials Project"}], "energy_above_that_mixture_meV_per_atom": 23}, "structure": {"cell": {"a": 3.811}, "sites": [["Sr", "1a", 0, 0, 0], ["Cr", "1b", 0.5, 0.5, 0.5], ["O", "3c", 0, 0.5, 0.5]], "relaxed_in": "r²SCAN", "before_relaxation": {"source": "a calculated one from the Materials Project", "space_group": "Pm-3m", "cell": {"a": 3.893}, "sites": [["Sr", "1a", 0, 0, 0], ["Cr", "1b", 0.5, 0.5, 0.5], ["O", "3c", 0, 0.5, 0.5]]}}, "notes_on_the_results": {"notes": ["Through its 12 O, Sr shares faces with 6 Sr and 8 Cr, and corners with 12 Sr. Through its 6 O, Cr shares faces with 8 Sr, and corners with 6 Cr (Cr–O–Cr 180°).", "Another structure of this formula, one built by analogy with a form of SrMoO₃, in space group P4/mmm, is level with the crystal, and has nearly the same volume.", "In its magnetic order, a distortion strains the crystal by up to 2.2%, which is averaged out in the structure that is given. Before that averaging, Cr has 6 O (2 at 1.86 and 4 at 1.93 Å)."]}, "run_times": {"relaxation_and_ground_state": ["r²SCAN single point, 29 runs: from 2 s (5 atoms, 500 k-points, light settings) to 28 s (20 atoms, 256 k-points, spin-polarised, light settings) on 4 vCPUs, summing to 4.3 min.", "r²SCAN relaxation, 5 runs (spin-polarised): from 7 s (5 atoms, 686 k-points, 5 steps) to 31 s (10 atoms, 784 k-points, 4 steps) on 4 vCPUs, summing to 81 s.", "r²SCAN single point with band energies (10 atoms, 784 k-points, bands at 184 k-points, spin-polarised): 17 s on 4 vCPUs (Intel Xeon 6975P-C).", "Together these used 24 vCPU-minutes."]}}